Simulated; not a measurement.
{"material": "amorphous Ga₀.₇Si₀.₃O₁.₆₅ on 4H-SiC", "family": "amorphous insulators on GaN and silicon carbide", "design": {"channel": "4H-SiC", "host": "Ga", "guest": "Si", "share": 0.3, "nitrogen": 0}, "what": "one periodic stack of amorphous Ga₀.₇Si₀.₃O₁.₆₅ and 4H-SiC(0001), with two interfaces", "formula": "Ga30C120H24O83Si133", "method": "Quenched from the melt with the learned potential PET-MAD, and partly relaxed in r²SCAN with the channel's inner planes held. The barriers use this stack's line-up, HSE06 edges for the channel, and dielectric-dependent PBE0 edges for the vibrating glass. The channel is two mirrored halves, whose backs are capped with hydrogen and face each other across a gap.", "check_against_measurements": {"summary": "Barriers for holes were compared with 18 photoemission values from three groups, mostly of simple oxides on GaN. A change of insulator within one group's values was 0.63 eV off, against 1.03 eV for predicting no change, but among the metal oxides alone it was hardly better than predicting no change. Barriers for electrons failed the same check (1.6 eV off, no better than no change), and oxynitrides, the interface's own dipole and the other properties are unchecked.", "properties": {"barrier for holes": {"bar": "missed, with an error in a change of 0.63 eV, where 0.5 was allowed and predicting no change gives 1.03", "least_change_taken_as_resolved": "0.65 eV"}}, "failed": {"barrier for electrons": "an error in a change of 1.63 eV, against a bar of 0.50 and 1.60 for predicting no change"}}, "known_limit": "Against 12 measured cases on GaN and SiC, ten of this method's conduction edges were within about 0.8 eV, as often high as low. MgO's was about 3 eV too low, and that of an oxide of Al and Ti 1.5 eV too high. So a change in the barrier for electrons between insulators was no better than predicting none.", "caveats": ["By our own rule, a cell is partly crystallised if its cations' strongest Bragg peak is over half a perfect crystal's. Glassy ones have 0.15 to 0.4 of it, and some lie between.", "The hybrid's gaps of these glasses can miss those of real films by about 2 eV either way. Silica's is 9.9 eV against a measured 8.9 (Afanas'ev and Stesmans, 2000), and MgO's barriers on GaN are 2.3 eV for holes and 0.1 for electrons, against a measured 1.2 and 2.8 (Supardan and colleagues, 2019)."], "quench_ps": 13.8, "partly_crystallised": false, "strongest_bragg_peak_of_the_cations": 0.252, "barriers_ev": {"electrons": 0.367, "holes": 2.529}, "r2scan_gap_at_one_k_point_ev": 2.437, "largest_force_left_ev_angstrom": 0.149, "structure_from_learned_potential": {"lattice_angstrom": [[9.228, 5.328, 0.0], [-9.228, 5.328, 0.0], [0.0, 0.0, 47.041]], "sites_fractional": [["Si", 0.9988, 0.5, 0.5822], ["Si", 0.1616, 0.8358, 0.583], ["Si", 0.0034, 0.0066, 0.5841], ["Si", 0.1635, 0.335, 0.583], ["Si", 0.3367, 0.6744, 0.5837], ["Si", 0.333, 0.1719, 0.5825], ["Si", 0.5031, 0.5062, 0.5825], ["Si", 0.6703, 0.838, 0.5812], ["Si", 0.4966, 0.9999, 0.583], ["Si", 0.665, 0.3355, 0.5828], ["Si", 0.8325, 0.6666, 0.5821], ["Si", 0.8314, 0.1675, 0.5826], ["C", 0.1669, 0.6697, 0.5702], ["C", 0.3306, 0.0024, 0.5699], ["C", 0.1679, 0.1713, 0.5691], ["C", 0.3337, 0.5042, 0.5709], ["C", 0.5011, 0.8368, 0.5688], ["C", 0.5001, 0.3373, 0.5694], ["C", 0.6678, 0.6685, 0.5685], ["C", 0.8365, 0.0042, 0.569], ["C", 0.6631, 0.1676, 0.5699], ["C", 0.8328, 0.5008, 0.5692], ["C", 0.9969, 0.8354, 0.5696], ["C", 0.9992, 0.3352, 0.5688], ["Si", 0.1669, 0.6673, 0.5295], ["Si", 0.3326, 0.0003, 0.5294], ["Si", 0.1666, 0.1673, 0.5292], ["Si", 0.3333, 0.5008, 0.5297], ["Si", 0.5, 0.834, 0.529], ["Si", 0.4999, 0.334, 0.5291], ["Si", 0.6669, 0.6667, 0.5287], ["Si", 0.8344, 0.001, 0.5292], ["Si", 0.6658, 0.1666, 0.5294], ["Si", 0.8331, 0.4999, 0.529], ["Si", 0.9992, 0.8338, 0.5293], ["Si", 0.9999, 0.3334, 0.529], ["C", 0.1667, 0.5, 0.5158], ["C", 0.3333, 0.8333, 0.5158], ["C", 0.1667, 1.0, 0.5158], ["C", 0.3333, 0.3333, 0.5158], ["C", 0.5, 0.6667, 0.5158], ["C", 0.5, 0.1667, 0.5158], ["C", 0.6667, 0.5, 0.5158], ["C", 0.8333, 0.8333, 0.5158], ["C", 0.6667, 1.0, 0.5158], ["C", 0.8333, 0.3333, 0.5158], ["C", 0.0, 0.6667, 0.5158], ["C", 0.0, 0.1667, 0.5158], ["Si", 0.1667, 0.5, 0.4755], ["Si", 0.3333, 0.8333, 0.4755], ["Si", 0.1667, 1.0, 0.4755], ["Si", 0.3333, 0.3333, 0.4755], ["Si", 0.5, 0.6667, 0.4755], ["Si", 0.5, 0.1667, 0.4755], ["Si", 0.6667, 0.5, 0.4755], ["Si", 0.8333, 0.8333, 0.4755], ["Si", 0.6667, 1.0, 0.4755], ["Si", 0.8333, 0.3333, 0.4755], ["Si", 0.0, 0.6667, 0.4755], ["Si", 0.0, 0.1667, 0.4755], ["C", 0.1667, 0.6667, 0.4621], ["C", 0.3333, 0.0, 0.4621], ["C", 0.1667, 0.1667, 0.4621], ["C", 0.3333, 0.5, 0.4621], ["C", 0.5, 0.8333, 0.4621], ["C", 0.5, 0.3333, 0.4621], ["C", 0.6667, 0.6667, 0.4621], ["C", 0.8333, 0.0, 0.4621], ["C", 0.6667, 0.1667, 0.4621], ["C", 0.8333, 0.5, 0.4621], ["C", 0.0, 0.8333, 0.4621], ["C", 0.0, 0.3333, 0.4621], ["Si", 0.1667, 0.6667, 0.422], ["Si", 0.3333, 0.0, 0.422], ["Si", 0.1667, 0.1667, 0.422], ["Si", 0.3333, 0.5, 0.422], ["Si", 0.5, 0.8333, 0.422], ["Si", 0.5, 0.3333, 0.422], ["Si", 0.6667, 0.6667, 0.422], ["Si", 0.8333, 0.0, 0.422], ["Si", 0.6667, 0.1667, 0.422], ["Si", 0.8333, 0.5, 0.422], ["Si", 0.0, 0.8333, 0.422], ["Si", 0.0, 0.3333, 0.422], ["C", 1.0, 0.5, 0.4087], ["C", 0.1667, 0.8333, 0.4087], ["C", 0.0, 0.0, 0.4087], ["C", 0.1667, 0.3333, 0.4087], ["C", 0.3333, 0.6667, 0.4087], ["C", 0.3333, 0.1667, 0.4087], ["C", 0.5, 0.5, 0.4087], ["C", 0.6667, 0.8333, 0.4087], ["C", 0.5, 1.0, 0.4087], ["C", 0.6667, 0.3333, 0.4087], ["C", 0.8333, 0.6667, 0.4087], ["C", 0.8333, 0.1667, 0.4087], ["Si", 1.0, 0.5, 0.3685], ["Si", 0.1667, 0.8333, 0.3685], ["Si", 0.0, 0.0, 0.3685], ["Si", 0.1667, 0.3333, 0.3685], ["Si", 0.3333, 0.6667, 0.3685], ["Si", 0.3333, 0.1667, 0.3685], ["Si", 0.5, 0.5, 0.3685], ["Si", 0.6667, 0.8333, 0.3685], ["Si", 0.5, 1.0, 0.3685], ["Si", 0.6667, 0.3333, 0.3685], ["Si", 0.8333, 0.6667, 0.3685], ["Si", 0.8333, 0.1667, 0.3685], ["C", 0.1667, 0.6667, 0.3551], ["C", 0.3333, 0.0, 0.3551], ["C", 0.1667, 0.1667, 0.3551], ["C", 0.3333, 0.5, 0.3551], ["C", 0.5, 0.8333, 0.3551], ["C", 0.5, 0.3333, 0.3551], ["C", 0.6667, 0.6667, 0.3551], ["C", 0.8333, 0.0, 0.3551], ["C", 0.6667, 0.1667, 0.3551], ["C", 0.8333, 0.5, 0.3551], ["C", 0.0, 0.8333, 0.3551], ["C", 0.0, 0.3333, 0.3551], ["H", 0.1667, 0.6667, 0.3323], ["H", 0.3333, 0.0, 0.3323], ["H", 0.1667, 0.1667, 0.3323], ["H", 0.3333, 0.5, 0.3323], ["H", 0.5, 0.8333, 0.3323], ["H", 0.5, 0.3333, 0.3323], ["H", 0.6667, 0.6667, 0.3323], ["H", 0.8333, 0.0, 0.3323], ["H", 0.6667, 0.1667, 0.3323], ["H", 0.8333, 0.5, 0.3323], ["H", 0.0, 0.8333, 0.3323], ["H", 0.0, 0.3333, 0.3323], ["Si", 0.0008, 0.5058, 0.9995], ["Si", 0.1675, 0.836, 0.0014], ["Si", 0.9996, 0.0016, 0.0007], ["Si", 0.1694, 0.3325, 0.9996], ["Si", 0.3324, 0.6641, 0.9982], ["Si", 0.3307, 0.1679, 0.0004], ["Si", 0.5057, 0.5059, 0.9999], ["Si", 0.6699, 0.8369, 0.9998], ["Si", 0.5002, 0.007, 0.9989], ["Si", 0.6677, 0.3324, 0.0003], ["Si", 0.8352, 0.6705, 0.0021], ["Si", 0.8355, 0.1644, 0.9992], ["C", 0.1689, 0.6682, 0.0132], ["C", 0.3337, 0.0023, 0.0135], ["C", 0.1656, 0.1677, 0.0142], ["C", 0.3354, 0.5003, 0.013], ["C", 0.4995, 0.8357, 0.011], ["C", 0.5012, 0.3355, 0.0127], ["C", 0.6692, 0.6704, 0.0137], ["C", 0.8334, 0.0004, 0.0141], ["C", 0.6692, 0.1671, 0.0133], ["C", 0.833, 0.5012, 0.0135], ["C", 0.001, 0.8355, 0.0145], ["C", 0.0021, 0.3368, 0.0114], ["Si", 0.1674, 0.6666, 0.0534], ["Si", 0.3336, 0.0003, 0.0536], ["Si", 0.1665, 0.1671, 0.0538], ["Si", 0.3335, 0.4998, 0.0532], ["Si", 0.4997, 0.834, 0.0526], ["Si", 0.5, 0.3338, 0.0532], ["Si", 0.6671, 0.6674, 0.0539], ["Si", 0.8331, 0.0001, 0.0537], ["Si", 0.667, 0.1663, 0.0533], ["Si", 0.8332, 0.4999, 0.0537], ["Si", 0.0002, 0.8339, 0.0541], ["Si", 0.0005, 0.3341, 0.0528], ["C", 0.1667, 0.5, 0.0668], ["C", 0.3333, 0.8333, 0.0668], ["C", 0.1667, 1.0, 0.0668], ["C", 0.3333, 0.3333, 0.0668], ["C", 0.5, 0.6667, 0.0668], ["C", 0.5, 0.1667, 0.0668], ["C", 0.6667, 0.5, 0.0668], ["C", 0.8333, 0.8333, 0.0668], ["C", 0.6667, 1.0, 0.0668], ["C", 0.8333, 0.3333, 0.0668], ["C", 0.0, 0.6667, 0.0668], ["C", 0.0, 0.1667, 0.0668], ["Si", 0.1667, 0.5, 0.107], ["Si", 0.3333, 0.8333, 0.107], ["Si", 0.1667, 1.0, 0.107], ["Si", 0.3333, 0.3333, 0.107], ["Si", 0.5, 0.6667, 0.107], ["Si", 0.5, 0.1667, 0.107], ["Si", 0.6667, 0.5, 0.107], ["Si", 0.8333, 0.8333, 0.107], ["Si", 0.6667, 1.0, 0.107], ["Si", 0.8333, 0.3333, 0.107], ["Si", 0.0, 0.6667, 0.107], ["Si", 0.0, 0.1667, 0.107], ["C", 0.1667, 0.6667, 0.1205], ["C", 0.3333, 0.0, 0.1205], ["C", 0.1667, 0.1667, 0.1205], ["C", 0.3333, 0.5, 0.1205], ["C", 0.5, 0.8333, 0.1205], ["C", 0.5, 0.3333, 0.1205], ["C", 0.6667, 0.6667, 0.1205], ["C", 0.8333, 0.0, 0.1205], ["C", 0.6667, 0.1667, 0.1205], ["C", 0.8333, 0.5, 0.1205], ["C", 0.0, 0.8333, 0.1205], ["C", 0.0, 0.3333, 0.1205], ["Si", 0.1667, 0.6667, 0.1606], ["Si", 0.3333, 0.0, 0.1606], ["Si", 0.1667, 0.1667, 0.1606], ["Si", 0.3333, 0.5, 0.1606], ["Si", 0.5, 0.8333, 0.1606], ["Si", 0.5, 0.3333, 0.1606], ["Si", 0.6667, 0.6667, 0.1606], ["Si", 0.8333, 0.0, 0.1606], ["Si", 0.6667, 0.1667, 0.1606], ["Si", 0.8333, 0.5, 0.1606], ["Si", 0.0, 0.8333, 0.1606], ["Si", 0.0, 0.3333, 0.1606], ["C", 1.0, 0.5, 0.1738], ["C", 0.1667, 0.8333, 0.1738], ["C", 0.0, 0.0, 0.1738], ["C", 0.1667, 0.3333, 0.1738], ["C", 0.3333, 0.6667, 0.1738], ["C", 0.3333, 0.1667, 0.1738], ["C", 0.5, 0.5, 0.1738], ["C", 0.6667, 0.8333, 0.1738], ["C", 0.5, 1.0, 0.1738], ["C", 0.6667, 0.3333, 0.1738], ["C", 0.8333, 0.6667, 0.1738], ["C", 0.8333, 0.1667, 0.1738], ["Si", 1.0, 0.5, 0.2141], ["Si", 0.1667, 0.8333, 0.2141], ["Si", 0.0, 0.0, 0.2141], ["Si", 0.1667, 0.3333, 0.2141], ["Si", 0.3333, 0.6667, 0.2141], ["Si", 0.3333, 0.1667, 0.2141], ["Si", 0.5, 0.5, 0.2141], ["Si", 0.6667, 0.8333, 0.2141], ["Si", 0.5, 1.0, 0.2141], ["Si", 0.6667, 0.3333, 0.2141], ["Si", 0.8333, 0.6667, 0.2141], ["Si", 0.8333, 0.1667, 0.2141], ["C", 0.1667, 0.6667, 0.2275], ["C", 0.3333, 0.0, 0.2275], ["C", 0.1667, 0.1667, 0.2275], ["C", 0.3333, 0.5, 0.2275], ["C", 0.5, 0.8333, 0.2275], ["C", 0.5, 0.3333, 0.2275], ["C", 0.6667, 0.6667, 0.2275], ["C", 0.8333, 0.0, 0.2275], ["C", 0.6667, 0.1667, 0.2275], ["C", 0.8333, 0.5, 0.2275], ["C", 0.0, 0.8333, 0.2275], ["C", 0.0, 0.3333, 0.2275], ["H", 0.1667, 0.6667, 0.2503], ["H", 0.3333, 0.0, 0.2503], ["H", 0.1667, 0.1667, 0.2503], ["H", 0.3333, 0.5, 0.2503], ["H", 0.5, 0.8333, 0.2503], ["H", 0.5, 0.3333, 0.2503], ["H", 0.6667, 0.6667, 0.2503], ["H", 0.8333, 0.0, 0.2503], ["H", 0.6667, 0.1667, 0.2503], ["H", 0.8333, 0.5, 0.2503], ["H", 0.0, 0.8333, 0.2503], ["H", 0.0, 0.3333, 0.2503], ["O", 0.4901, 0.2295, 0.9219], ["Ga", 0.7952, 0.0479, 0.9333], ["Si", 0.1444, 0.8366, 0.6516], ["O", 0.1684, 0.8244, 0.7826], ["Ga", 0.7996, 0.1457, 0.8323], ["O", 0.9257, 0.7796, 0.8076], ["O", 0.6184, 0.0453, 0.82], ["O", 0.4018, 0.6154, 0.8187], ["O", 0.8467, 0.1731, 0.7084], ["O", 0.9853, 0.4881, 0.6171], ["O", 0.5542, 0.2986, 0.7706], ["O", 0.2246, 0.8922, 0.881], ["O", 0.5204, 0.5336, 0.9649], ["Ga", 0.5877, 0.9571, 0.7866], ["Ga", 0.2634, 0.8398, 0.7476], ["Si", 0.6711, 0.3963, 0.7946], ["Ga", 0.9719, 0.6698, 0.7038], ["O", 0.8645, 0.0135, 0.7439], ["Ga", 0.7913, 0.8713, 0.8737], ["Si", 0.6426, 0.4536, 0.7009], ["O", 0.3295, 0.8375, 0.8358], ["Ga", 0.5101, 0.3977, 0.9067], ["O", 0.9058, 0.187, 0.7974], ["O", 0.8444, 0.4254, 0.9068], ["O", 0.6557, 0.3044, 0.7113], ["O", 0.8729, 0.3674, 0.6617], ["O", 0.2115, 0.3104, 0.8565], ["Ga", 0.0852, 0.9059, 0.898], ["O", 0.662, 0.5441, 0.8052], ["O", 0.6318, 0.8863, 0.7111], ["Ga", 0.2047, 0.0165, 0.7071], ["Ga", 0.2746, 0.7285, 0.8044], ["Ga", 0.8152, 0.6564, 0.8339], ["O", 0.4771, 0.9822, 0.6176], ["O", 0.6752, 0.8326, 0.6152], ["O", 0.8435, 0.1562, 0.9652], ["O", 0.0016, 0.0071, 0.9663], ["O", 0.7455, 0.8797, 0.9129], ["O", 0.9851, 0.5018, 0.7136], ["Ga", 0.6983, 0.7103, 0.9412], ["Ga", 0.5421, 0.1809, 0.7423], ["Ga", 0.4938, 0.35, 0.6385], ["O", 0.6412, 0.3101, 0.8243], ["O", 0.6859, 0.5801, 0.9147], ["O", 0.6466, 0.075, 0.7505], ["Ga", 0.8323, 0.3317, 0.6987], ["Si", 0.2907, 0.9506, 0.8499], ["Ga", 0.8468, 0.5922, 0.8942], ["O", 0.9401, 0.3172, 0.8498], ["O", 0.5439, 0.87, 0.66], ["O", 0.499, 0.0357, 0.9644], ["O", 0.2873, 0.8275, 0.66], ["O", 0.1488, 0.3277, 0.6179], ["O", 0.0036, 0.717, 0.9199], ["O", 0.3659, 0.0309, 0.73], ["O", 0.6985, 0.8627, 0.7908], ["Si", 0.1301, 0.5054, 0.7286], ["Si", 0.7398, 0.0277, 0.7286], ["O", 0.3222, 0.6408, 0.9638], ["O", 0.6647, 0.3204, 0.9657], ["Ga", 0.1644, 0.1657, 0.6417], ["O", 0.3353, 0.3138, 0.6627], ["O", 0.8324, 0.4347, 0.7853], ["O", 0.0722, 0.4013, 0.7557], ["O", 0.6776, 0.1454, 0.9241], ["Si", 0.0029, 0.6843, 0.953], ["O", 0.1045, 0.0759, 0.9109], ["Ga", 0.8366, 0.4959, 0.6395], ["Si", 0.0885, 0.9006, 0.8002], ["Si", 0.4157, 0.8423, 0.6389], ["Ga", 0.3414, 0.4969, 0.9467], ["O", 0.7844, 0.5911, 0.7129], ["O", 0.1081, 0.8299, 0.7217], ["O", 0.3205, 0.1637, 0.9662], ["O", 0.6543, 0.4497, 0.6655], ["O", 0.6599, 0.3491, 0.618], ["O", 0.5228, 0.5183, 0.6183], ["Ga", 0.3542, 0.4382, 0.6927], ["Si", 0.5755, 0.2549, 0.8555], ["O", 0.8497, 0.6798, 0.9659], ["Si", 0.7878, 0.2616, 0.8989], ["O", 0.3395, 0.1908, 0.6178], ["O", 0.3666, 0.439, 0.9129], ["O", 0.8216, 0.651, 0.6181], ["O", 0.1766, 0.9677, 0.8295], ["Ga", 0.9029, 0.0201, 0.7816], ["O", 0.4206, 0.1148, 0.8545], ["O", 0.1448, 0.8226, 0.9667], ["O", 0.2436, 0.6709, 0.7329], ["O", 0.6839, 0.8395, 0.9649], ["O", 0.4912, 0.4215, 0.7132], ["O", 0.0262, 0.0197, 0.6181], ["O", 0.1453, 0.8349, 0.6174], ["O", 0.6945, 0.7401, 0.6719], ["Ga", 0.0415, 0.202, 0.7027], ["O", 0.6878, 0.7218, 0.847], ["O", 0.4046, 0.8291, 0.7751], ["O", 0.1716, 0.4087, 0.7065], ["O", 0.1908, 0.5664, 0.8696], ["O", 0.0294, 0.1968, 0.6639], ["O", 0.685, 0.2053, 0.8708], ["O", 0.9967, 0.6919, 0.6642], ["Ga", 0.9758, 0.3009, 0.6381], ["O", 0.1687, 0.1566, 0.7163], ["Si", 0.5701, 0.1826, 0.9443], ["Ga", 0.687, 0.6961, 0.6351], ["Ga", 0.5955, 0.6869, 0.8114], ["O", 0.1665, 0.987, 0.6668], ["O", 0.9072, 0.2039, 0.9032], ["Ga", 0.1636, 0.142, 0.9464], ["Si", 0.5725, 0.7767, 0.6836], ["O", 0.1855, 0.3257, 0.9639], ["O", 0.8761, 0.0478, 0.8554], ["O", 0.8902, 0.5665, 0.8557], ["O", 0.4243, 0.6299, 0.6891], ["O", 0.5806, 0.3918, 0.8716], ["O", 0.0721, 0.0226, 0.783], ["Ga", 0.0309, 0.2273, 0.8707], ["Ga", 0.2859, 0.5001, 0.8483], ["O", 0.9954, 0.5373, 0.9649], ["Ga", 0.0328, 0.5197, 0.8488], ["Ga", 0.9737, 0.3859, 0.7876], ["O", 0.9107, 0.7955, 0.8789], ["O", 0.8284, 0.1697, 0.6166], ["O", 0.1087, 0.5437, 0.8112], ["O", 0.3491, 0.6969, 0.6186]]}, "structure_after_r2scan": {"lattice_angstrom": [[9.228, 5.328, 0.0], [-9.228, 5.328, 0.0], [0.0, 0.0, 47.041]], "sites_fractional": [["Si", 0.998, 0.4964, 0.5824], ["Si", 0.1606, 0.8318, 0.5833], ["Si", 0.0032, 0.0038, 0.5838], ["Si", 0.163, 0.3326, 0.5824], ["Si", 0.3365, 0.6707, 0.5833], ["Si", 0.3326, 0.1688, 0.5821], ["Si", 0.5021, 0.5026, 0.5824], ["Si", 0.6701, 0.8353, 0.5812], ["Si", 0.4959, 0.9959, 0.5831], ["Si", 0.6645, 0.3323, 0.5825], ["Si", 0.8323, 0.6636, 0.5822], ["Si", 0.8306, 0.164, 0.5824], ["C", 0.1662, 0.6666, 0.5705], ["C", 0.3299, 0.999, 0.5702], ["C", 0.1676, 0.1689, 0.5689], ["C", 0.3332, 0.5012, 0.5707], ["C", 0.5011, 0.8341, 0.5688], ["C", 0.4998, 0.3345, 0.5692], ["C", 0.6674, 0.6657, 0.5687], ["C", 0.8359, 0.0014, 0.5689], ["C", 0.6623, 0.1644, 0.57], ["C", 0.8327, 0.4984, 0.5692], ["C", 0.9968, 0.8327, 0.5698], ["C", 0.9985, 0.3326, 0.5687], ["Si", 0.1666, 0.6667, 0.5296], ["Si", 0.3324, 0.9996, 0.5295], ["Si", 0.1665, 0.1669, 0.5291], ["Si", 0.3334, 0.5003, 0.5296], ["Si", 0.5002, 0.8336, 0.529], ["Si", 0.4999, 0.3336, 0.529], ["Si", 0.667, 0.6663, 0.5288], ["Si", 0.8344, 0.0005, 0.5292], ["Si", 0.6655, 0.1659, 0.5295], ["Si", 0.8332, 0.4996, 0.529], ["Si", 0.9991, 0.8333, 0.5294], ["Si", 0.9997, 0.333, 0.529], ["C", 0.1667, 0.5, 0.5158], ["C", 0.3333, 0.8333, 0.5158], ["C", 0.1667, 1.0, 0.5158], ["C", 0.3333, 0.3333, 0.5158], ["C", 0.5, 0.6667, 0.5158], ["C", 0.5, 0.1667, 0.5158], ["C", 0.6667, 0.5, 0.5158], ["C", 0.8333, 0.8333, 0.5158], ["C", 0.6667, 1.0, 0.5158], ["C", 0.8333, 0.3333, 0.5158], ["C", 0.0, 0.6667, 0.5158], ["C", 0.0, 0.1667, 0.5158], ["Si", 0.1667, 0.5, 0.4755], ["Si", 0.3333, 0.8333, 0.4755], ["Si", 0.1667, 1.0, 0.4755], ["Si", 0.3333, 0.3333, 0.4755], ["Si", 0.5, 0.6667, 0.4755], ["Si", 0.5, 0.1667, 0.4755], ["Si", 0.6667, 0.5, 0.4755], ["Si", 0.8333, 0.8333, 0.4755], ["Si", 0.6667, 1.0, 0.4755], ["Si", 0.8333, 0.3333, 0.4755], ["Si", 0.0, 0.6667, 0.4755], ["Si", 0.0, 0.1667, 0.4755], ["C", 0.1667, 0.6667, 0.4621], ["C", 0.3333, 0.0, 0.4621], ["C", 0.1667, 0.1667, 0.4621], ["C", 0.3333, 0.5, 0.4621], ["C", 0.5, 0.8333, 0.4621], ["C", 0.5, 0.3333, 0.4621], ["C", 0.6667, 0.6667, 0.4621], ["C", 0.8333, 0.0, 0.4621], ["C", 0.6667, 0.1667, 0.4621], ["C", 0.8333, 0.5, 0.4621], ["C", 0.0, 0.8333, 0.4621], ["C", 0.0, 0.3333, 0.4621], ["Si", 0.1667, 0.6667, 0.422], ["Si", 0.3333, 0.0, 0.422], ["Si", 0.1667, 0.1667, 0.422], ["Si", 0.3333, 0.5, 0.422], ["Si", 0.5, 0.8333, 0.422], ["Si", 0.5, 0.3333, 0.422], ["Si", 0.6667, 0.6667, 0.422], ["Si", 0.8333, 0.0, 0.422], ["Si", 0.6667, 0.1667, 0.422], ["Si", 0.8333, 0.5, 0.422], ["Si", 0.0, 0.8333, 0.422], ["Si", 0.0, 0.3333, 0.422], ["C", 1.0, 0.5, 0.4087], ["C", 0.1667, 0.8333, 0.4087], ["C", 0.0, 0.0, 0.4087], ["C", 0.1667, 0.3333, 0.4087], ["C", 0.3333, 0.6667, 0.4087], ["C", 0.3333, 0.1667, 0.4087], ["C", 0.5, 0.5, 0.4087], ["C", 0.6667, 0.8333, 0.4087], ["C", 0.5, 1.0, 0.4087], ["C", 0.6667, 0.3333, 0.4087], ["C", 0.8333, 0.6667, 0.4087], ["C", 0.8333, 0.1667, 0.4087], ["Si", 1.0, 0.5, 0.3685], ["Si", 0.1667, 0.8333, 0.3685], ["Si", 0.0, 0.0, 0.3685], ["Si", 0.1667, 0.3333, 0.3685], ["Si", 0.3333, 0.6667, 0.3685], ["Si", 0.3333, 0.1667, 0.3685], ["Si", 0.5, 0.5, 0.3685], ["Si", 0.6667, 0.8333, 0.3685], ["Si", 0.5, 1.0, 0.3685], ["Si", 0.6667, 0.3333, 0.3685], ["Si", 0.8333, 0.6667, 0.3685], ["Si", 0.8333, 0.1667, 0.3685], ["C", 0.1667, 0.6667, 0.3551], ["C", 0.3333, 0.0, 0.3551], ["C", 0.1667, 0.1667, 0.3551], ["C", 0.3333, 0.5, 0.3551], ["C", 0.5, 0.8333, 0.3551], ["C", 0.5, 0.3333, 0.3551], ["C", 0.6667, 0.6667, 0.3551], ["C", 0.8333, 0.0, 0.3551], ["C", 0.6667, 0.1667, 0.3551], ["C", 0.8333, 0.5, 0.3551], ["C", 0.0, 0.8333, 0.3551], ["C", 0.0, 0.3333, 0.3551], ["H", 0.1667, 0.6667, 0.3323], ["H", 0.3333, 0.0, 0.3323], ["H", 0.1667, 0.1667, 0.3323], ["H", 0.3333, 0.5, 0.3323], ["H", 0.5, 0.8333, 0.3323], ["H", 0.5, 0.3333, 0.3323], ["H", 0.6667, 0.6667, 0.3323], ["H", 0.8333, 0.0, 0.3323], ["H", 0.6667, 0.1667, 0.3323], ["H", 0.8333, 0.5, 0.3323], ["H", 0.0, 0.8333, 0.3323], ["H", 0.0, 0.3333, 0.3323], ["Si", 0.0004, 0.5027, 0.9998], ["Si", 0.1671, 0.8339, 0.0015], ["Si", 0.9981, 0.9996, 0.0005], ["Si", 0.1689, 0.3305, 0.9992], ["Si", 0.3319, 0.6617, 0.9979], ["Si", 0.3295, 0.165, 1.0], ["Si", 0.5056, 0.5039, 0.9997], ["Si", 0.6698, 0.8357, 0.9998], ["Si", 0.4987, 0.0036, 0.9995], ["Si", 0.6665, 0.3288, 0.9999], ["Si", 0.8352, 0.668, 0.002], ["Si", 0.8342, 0.1624, 0.9994], ["C", 0.1691, 0.6664, 0.0132], ["C", 0.3327, 0.0002, 0.0136], ["C", 0.1648, 0.1657, 0.0139], ["C", 0.3352, 0.4983, 0.0126], ["C", 0.499, 0.8333, 0.011], ["C", 0.5006, 0.3335, 0.0122], ["C", 0.6691, 0.6686, 0.0134], ["C", 0.8329, 0.9985, 0.0142], ["C", 0.6682, 0.1649, 0.0135], ["C", 0.8318, 0.4983, 0.0133], ["C", 0.0004, 0.834, 0.0143], ["C", 0.0018, 0.3346, 0.0113], ["Si", 0.1675, 0.6664, 0.0533], ["Si", 0.3332, 0.9999, 0.0536], ["Si", 0.1663, 0.1667, 0.0536], ["Si", 0.3333, 0.4993, 0.0531], ["Si", 0.4996, 0.8335, 0.0526], ["Si", 0.4998, 0.3333, 0.053], ["Si", 0.6672, 0.6672, 0.0537], ["Si", 0.8329, 0.9996, 0.0537], ["Si", 0.6669, 0.166, 0.0534], ["Si", 0.8328, 0.4992, 0.0536], ["Si", 1.0, 0.8338, 0.054], ["Si", 0.0005, 0.3337, 0.0528], ["C", 0.1667, 0.5, 0.0668], ["C", 0.3333, 0.8333, 0.0668], ["C", 0.1667, 1.0, 0.0668], ["C", 0.3333, 0.3333, 0.0668], ["C", 0.5, 0.6667, 0.0668], ["C", 0.5, 0.1667, 0.0668], ["C", 0.6667, 0.5, 0.0668], ["C", 0.8333, 0.8333, 0.0668], ["C", 0.6667, 1.0, 0.0668], ["C", 0.8333, 0.3333, 0.0668], ["C", 0.0, 0.6667, 0.0668], ["C", 0.0, 0.1667, 0.0668], ["Si", 0.1667, 0.5, 0.107], ["Si", 0.3333, 0.8333, 0.107], ["Si", 0.1667, 1.0, 0.107], ["Si", 0.3333, 0.3333, 0.107], ["Si", 0.5, 0.6667, 0.107], ["Si", 0.5, 0.1667, 0.107], ["Si", 0.6667, 0.5, 0.107], ["Si", 0.8333, 0.8333, 0.107], ["Si", 0.6667, 1.0, 0.107], ["Si", 0.8333, 0.3333, 0.107], ["Si", 0.0, 0.6667, 0.107], ["Si", 0.0, 0.1667, 0.107], ["C", 0.1667, 0.6667, 0.1205], ["C", 0.3333, 0.0, 0.1205], ["C", 0.1667, 0.1667, 0.1205], ["C", 0.3333, 0.5, 0.1205], ["C", 0.5, 0.8333, 0.1205], ["C", 0.5, 0.3333, 0.1205], ["C", 0.6667, 0.6667, 0.1205], ["C", 0.8333, 0.0, 0.1205], ["C", 0.6667, 0.1667, 0.1205], ["C", 0.8333, 0.5, 0.1205], ["C", 0.0, 0.8333, 0.1205], ["C", 0.0, 0.3333, 0.1205], ["Si", 0.1667, 0.6667, 0.1606], ["Si", 0.3333, 0.0, 0.1606], ["Si", 0.1667, 0.1667, 0.1606], ["Si", 0.3333, 0.5, 0.1606], ["Si", 0.5, 0.8333, 0.1606], ["Si", 0.5, 0.3333, 0.1606], ["Si", 0.6667, 0.6667, 0.1606], ["Si", 0.8333, 0.0, 0.1606], ["Si", 0.6667, 0.1667, 0.1606], ["Si", 0.8333, 0.5, 0.1606], ["Si", 0.0, 0.8333, 0.1606], ["Si", 0.0, 0.3333, 0.1606], ["C", 1.0, 0.5, 0.1738], ["C", 0.1667, 0.8333, 0.1738], ["C", 0.0, 0.0, 0.1738], ["C", 0.1667, 0.3333, 0.1738], ["C", 0.3333, 0.6667, 0.1738], ["C", 0.3333, 0.1667, 0.1738], ["C", 0.5, 0.5, 0.1738], ["C", 0.6667, 0.8333, 0.1738], ["C", 0.5, 1.0, 0.1738], ["C", 0.6667, 0.3333, 0.1738], ["C", 0.8333, 0.6667, 0.1738], ["C", 0.8333, 0.1667, 0.1738], ["Si", 1.0, 0.5, 0.2141], ["Si", 0.1667, 0.8333, 0.2141], ["Si", 0.0, 0.0, 0.2141], ["Si", 0.1667, 0.3333, 0.2141], ["Si", 0.3333, 0.6667, 0.2141], ["Si", 0.3333, 0.1667, 0.2141], ["Si", 0.5, 0.5, 0.2141], ["Si", 0.6667, 0.8333, 0.2141], ["Si", 0.5, 1.0, 0.2141], ["Si", 0.6667, 0.3333, 0.2141], ["Si", 0.8333, 0.6667, 0.2141], ["Si", 0.8333, 0.1667, 0.2141], ["C", 0.1667, 0.6667, 0.2275], ["C", 0.3333, 0.0, 0.2275], ["C", 0.1667, 0.1667, 0.2275], ["C", 0.3333, 0.5, 0.2275], ["C", 0.5, 0.8333, 0.2275], ["C", 0.5, 0.3333, 0.2275], ["C", 0.6667, 0.6667, 0.2275], ["C", 0.8333, 0.0, 0.2275], ["C", 0.6667, 0.1667, 0.2275], ["C", 0.8333, 0.5, 0.2275], ["C", 0.0, 0.8333, 0.2275], ["C", 0.0, 0.3333, 0.2275], ["H", 0.1667, 0.6667, 0.2503], ["H", 0.3333, 0.0, 0.2503], ["H", 0.1667, 0.1667, 0.2503], ["H", 0.3333, 0.5, 0.2503], ["H", 0.5, 0.8333, 0.2503], ["H", 0.5, 0.3333, 0.2503], ["H", 0.6667, 0.6667, 0.2503], ["H", 0.8333, 0.0, 0.2503], ["H", 0.6667, 0.1667, 0.2503], ["H", 0.8333, 0.5, 0.2503], ["H", 0.0, 0.8333, 0.2503], ["H", 0.0, 0.3333, 0.2503], ["O", 0.4894, 0.2156, 0.9215], ["Ga", 0.7861, 0.0187, 0.9368], ["Si", 0.1406, 0.8193, 0.652], ["O", 0.1625, 0.8023, 0.7835], ["Ga", 0.7948, 0.1205, 0.8343], ["O", 0.9199, 0.7454, 0.8086], ["O", 0.6143, 0.0152, 0.8216], ["O", 0.3985, 0.5767, 0.8219], ["O", 0.8453, 0.1527, 0.7102], ["O", 0.9815, 0.4785, 0.6174], ["O", 0.545, 0.2653, 0.7728], ["O", 0.2356, 0.8887, 0.8831], ["O", 0.5221, 0.5331, 0.9644], ["Ga", 0.5781, 0.9235, 0.7886], ["Ga", 0.2573, 0.8155, 0.7483], ["Si", 0.6698, 0.3687, 0.7952], ["Ga", 0.9681, 0.6443, 0.7041], ["O", 0.8505, 0.9821, 0.7462], ["Ga", 0.7867, 0.8426, 0.875], ["Si", 0.6358, 0.4289, 0.7014], ["O", 0.3212, 0.8111, 0.8373], ["Ga", 0.5132, 0.3849, 0.9064], ["O", 0.8983, 0.1618, 0.7988], ["O", 0.8464, 0.402, 0.9075], ["O", 0.6467, 0.2782, 0.7118], ["O", 0.8653, 0.3531, 0.6623], ["O", 0.2063, 0.2766, 0.8597], ["Ga", 0.0876, 0.8934, 0.8984], ["O", 0.6585, 0.5139, 0.8062], ["O", 0.6282, 0.8702, 0.7111], ["Ga", 0.1938, 0.9893, 0.7081], ["Ga", 0.2563, 0.7067, 0.8054], ["Ga", 0.8103, 0.624, 0.8352], ["O", 0.4756, 0.974, 0.6178], ["O", 0.6766, 0.8287, 0.6152], ["O", 0.84, 0.1498, 0.9655], ["O", 0.9966, 0.0044, 0.9657], ["O", 0.7404, 0.8542, 0.9137], ["O", 0.9812, 0.4762, 0.7143], ["Ga", 0.694, 0.6931, 0.9416], ["Ga", 0.5355, 0.1543, 0.7434], ["Ga", 0.4926, 0.3421, 0.6383], ["O", 0.6586, 0.2904, 0.8254], ["O", 0.69, 0.5614, 0.9152], ["O", 0.6379, 0.0484, 0.7518], ["Ga", 0.8255, 0.3077, 0.6992], ["Si", 0.2902, 0.9316, 0.8507], ["Ga", 0.8524, 0.5723, 0.8958], ["O", 0.94, 0.2876, 0.8519], ["O", 0.5428, 0.8591, 0.6601], ["O", 0.4938, 0.0264, 0.965], ["O", 0.2846, 0.8107, 0.6596], ["O", 0.1476, 0.3244, 0.6176], ["O", 0.0096, 0.7025, 0.92], ["O", 0.3581, 0.0067, 0.7311], ["O", 0.6892, 0.8298, 0.7928], ["Si", 0.1264, 0.4822, 0.7297], ["Si", 0.7349, 0.006, 0.7301], ["O", 0.323, 0.6371, 0.9634], ["O", 0.6626, 0.3112, 0.9653], ["Ga", 0.1642, 0.1707, 0.6397], ["O", 0.3322, 0.3049, 0.6624], ["O", 0.8265, 0.4065, 0.783], ["O", 0.0705, 0.3792, 0.7568], ["O", 0.6709, 0.1235, 0.9251], ["Si", 0.0047, 0.6782, 0.9534], ["O", 0.1027, 0.0648, 0.9103], ["Ga", 0.8335, 0.4859, 0.6398], ["Si", 0.0795, 0.8738, 0.8019], ["Si", 0.4158, 0.8326, 0.6387], ["Ga", 0.3414, 0.4936, 0.9459], ["O", 0.7802, 0.5641, 0.7132], ["O", 0.1006, 0.803, 0.723], ["O", 0.3162, 0.1576, 0.9657], ["O", 0.6475, 0.4313, 0.6661], ["O", 0.6592, 0.344, 0.6178], ["O", 0.5212, 0.5114, 0.6183], ["Ga", 0.3545, 0.4265, 0.6928], ["Si", 0.5783, 0.2335, 0.8557], ["O", 0.851, 0.676, 0.9656], ["Si", 0.7857, 0.236, 0.9005], ["O", 0.3382, 0.1876, 0.6173], ["O", 0.3761, 0.4377, 0.9123], ["O", 0.8202, 0.6446, 0.6184], ["O", 0.1673, 0.9381, 0.8312], ["Ga", 0.892, 0.9918, 0.7836], ["O", 0.4228, 0.0962, 0.8514], ["O", 0.1441, 0.8191, 0.9667], ["O", 0.2394, 0.6484, 0.7335], ["O", 0.6869, 0.837, 0.9646], ["O", 0.4853, 0.4009, 0.7135], ["O", 0.0277, 0.0169, 0.6179], ["O", 0.1404, 0.8243, 0.6178], ["O", 0.6929, 0.728, 0.6716], ["Ga", 0.0406, 0.1847, 0.702], ["O", 0.6861, 0.6913, 0.8488], ["O", 0.3946, 0.7995, 0.7769], ["O", 0.1721, 0.3891, 0.7076], ["O", 0.1898, 0.5375, 0.871], ["O", 0.0287, 0.1928, 0.6635], ["O", 0.6827, 0.1814, 0.8721], ["O", 0.9933, 0.6708, 0.6644], ["Ga", 0.9727, 0.2966, 0.6379], ["O", 0.1501, 0.1234, 0.7176], ["Si", 0.5686, 0.1702, 0.9445], ["Ga", 0.6848, 0.6893, 0.6345], ["Ga", 0.5893, 0.654, 0.8137], ["O", 0.1604, 0.9635, 0.6685], ["O", 0.8999, 0.1734, 0.9052], ["Ga", 0.1595, 0.1367, 0.9461], ["Si", 0.5708, 0.7639, 0.6834], ["O", 0.1867, 0.3232, 0.9633], ["O", 0.8699, 0.0183, 0.8567], ["O", 0.8937, 0.5445, 0.8575], ["O", 0.4226, 0.6167, 0.6887], ["O", 0.5775, 0.3693, 0.871], ["O", 0.0612, 0.9956, 0.7854], ["Ga", 0.0253, 0.1906, 0.8738], ["Ga", 0.2848, 0.4658, 0.8513], ["O", 0.9959, 0.5316, 0.9653], ["Ga", 0.0302, 0.4884, 0.8506], ["Ga", 0.9679, 0.3595, 0.7883], ["O", 0.9154, 0.7785, 0.8795], ["O", 0.8281, 0.1637, 0.6164], ["O", 0.0978, 0.5191, 0.8122], ["O", 0.3511, 0.689, 0.6181]]}, "definitions": "The barrier for holes is the channel's valence edge less the insulator's, and that for electrons is the insulator's conduction edge less the channel's. By our own rule, the glass's valence edge passes over one filled level for every 20 anions, which in oxides usually puts it 0.2 to 0.7 eV under the highest, and with nitrogen can put it further. Its conduction edge passes over up to as many empty levels that are spread over fewer than ten atoms.", "run_times": ["r²SCAN and HSE06 on the channel's crystal (8 atoms): 8 s on 16 vCPUs (Intel Xeon).", "melt, quench and vibrations of the glass with PET-MAD, 6 runs (122 atoms): 1,129 to 1,487 s each on 4 vCPUs (Intel Xeon).", "r²SCAN relaxation of the glass in the DFT code, 6 runs (122 atoms): 143 to 1,063 s each on 16 vCPUs (AMD EPYC, Intel Xeon).", "levels of the glass in the DFT code, once with HSE06 and twice with dielectric-dependent PBE0, 6 runs (122 atoms): 358 to 1,308 s each on 16 vCPUs (AMD EPYC, Intel Xeon).", "melt and quench of the insulator on the channel with PET-MAD, 10 runs (294 atoms): 701 to 1,653 s each on 16 vCPUs (AMD EPYC, Intel Xeon).", "r²SCAN relaxation of the stack in the DFT code, 10 runs (390 atoms): 196 to 499 s each on 16 vCPUs (AMD EPYC, Intel Xeon)."]}